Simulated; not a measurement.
{"formula": "ThHg2", "space_group": "P6_3/mmc", "property": "orbital make-up of the electronic states", "method": {"name": "r²SCAN, with Löwdin's projections of the states", "program": "our DFT code", "known_error": "In our tests on 61 crystals, our DFT code and VASP agreed within 0.05 eV on a centre and 1 point on a share nine times in ten, but another choice of orbitals often changes a share by 10 to 60% of itself, and typically moves a centre by 0.1 eV, or by 0.3 for an early metal's d and 0.7 for a metal's p."}, "notes": ["Our DFT code projects the states on free atoms' orbitals, made orthogonal by Löwdin's method, and our own script averages over energy, so counts and shares are approximate.", "A shell's centre is the mean energy of the middle 80% of its filled states, over all its element's atoms, and its marks are the means around their 10% and 90% points. Its count includes its share of the bonds, so a formally empty shell has one too.", "Energies are from the Fermi level, and states are counted down to −12 eV, or −17 for Th 6d and Hg 5d. A shell may have gaps between its marks, so its centre is a mean and needn't be a level. Weight in a distant band can pull a mark far out, and the centre too.", "Densities of states are of both spins, and are converged to about 5%, except beside narrow peaks and in dips. Those at the Fermi level are averaged over about 0.1 eV, so beside a steep edge they take in its tail.", "The rest of the states lies in shells that aren't named, such as most elements' outer s, or in no orbital, as between the atoms. Most metals' empty p shells aren't projected on, so their neighbours' counts and shares take in part of that weight.", "The d shell of Th is wide enough to take in part of the neighbours' states, so its weight in the filled states and at the Fermi level can be too high.", "The f shell of Th is empty in the free atom, so its count is mixed in from other states, and its weight in the filled states and at the Fermi level depends much on the projection.", "These states are calculated without spin–orbit coupling, which would split Hg 5d, Th 5f and Th 6d."], "caution": "The crystal's structure or ground state is in some doubt; see the notes after the results.", "structure": {"cell": {"a": 4.859, "c": 7.588}, "sites": [["Th", "2b", 0, 0, 0.25], ["Hg", "4f", "1/3", "2/3", 0.044]], "relaxed_in": "r²SCAN", "starting_structure": "a measured one from the Crystallography Open Database"}, "values": {"filled_shells": {"Th 6d": {"electrons_per_atom": 3.3, "centre_eV": -2.33, "lower_mark_eV": -7.2, "upper_mark_eV": -0.5}, "Th 5f": {"electrons_per_atom": 0.5, "centre_eV": -1.61, "lower_mark_eV": -6.7, "upper_mark_eV": -0.4}, "Hg 5d": {"electrons_per_atom": 9.8, "centre_eV": -7.91, "lower_mark_eV": -8.7, "upper_mark_eV": -6.9}}, "states_at_the_fermi_level_per_eV_per_atom": 0.26, "mean_states_per_eV_per_atom_in_ranges_from_the_fermi_level": {"−1.5 to 0 eV": 0.66, "−0.3 to 0 eV": 0.13, "0 to 0.3 eV": 0.53, "0 to 1.5 eV": 1.23}, "shares_at_the_fermi_level_percent": {"Th 6d": 61, "Th 5f": 14, "Hg 5d": 3, "the rest": 22}, "states_at_the_fermi_level_per_eV_per_atom_of_its_element": {"Th 6d": 0.47, "Th 5f": 0.11, "Hg 5d": 0.013}}, "ground_state": {"method": "r²SCAN", "program": "our DFT code", "energy_above_hull_meV_per_atom": 0, "magnetic_order": "none"}, "notes_on_the_results": {"notes": ["Within 1.5 eV of the Fermi level the density of states, per eV and atom and averaged over about 0.1 eV, is highest (3.41) at the upper end of that range. Within 1.5 eV of the Fermi level it is lowest (0.11) at −0.15 eV.", "The remaining notes are on the crystal's structure and ground state.", "Only estimates put some other structures of this formula higher, so one may still be lower. They rest on stored DFT results in our DFT code's r²SCAN."]}, "run_times": {"this_property": ["Our DFT code, r²SCAN single point with density of states (6 atoms, 405 k-points, 2,304-point k-mesh for the density of states): 29 s on 4 vCPUs (AMD EPYC)."]}}